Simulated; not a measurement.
{"material": "amorphous Hf₅₄Ti₂₂Ta₁₃Zr₁₁ oxide", "nominal_atomic_percent": {"Hf": 17.62, "O": 67.37, "Ta": 4.24, "Ti": 7.18, "Zr": 3.59}, "how_its_cells_were_made": "The learned potential PET-MAD-S 1.6 cooled 6 melts of about 101 atoms (starting temperature 4100 to 4400 K) at 90 to 97 K/ps, with its pressure corrected to DFT's, to 45% of their starting temperature, and then to 300 K in a few ps. VASP, in r²SCAN+rVV10 without spin, then relaxed each glass's atoms and volume at 0 K. Springs kept the hot anions from pairing. So fast a quench leaves more disorder than a real glass has, and the composition may really crystallise or unmix.", "cells": 6, "density": {"method": "The volume that VASP's r²SCAN+rVV10 gave after the learned potential's quench.", "known_error": "It was 4% from the measured density (root mean square) in 45 oxide glasses and dense films.", "g_per_cm3": 7.81}, "thermal_conductivity": {"method": "Calculated by the harmonic theory of Allen and Feldman, in r²SCAN+rVV10 without spin, by our plane-wave PAW DFT code. That relaxed each cell's atoms again at its volume, to 0.003 eV/Å, and found its force constants by perturbation theory, at 500 eV and Γ. They were interpolated to 4×4×4 wavevectors, with the long-ranged forces of the Born charges. A mode's diffusivity sums its couplings to the others by the heat flux, and we gave that sum's delta function a Gaussian's standard deviation of 1.1 to 1.2 meV, which is four spacings of the lower half of the modes. The modes have Bose–Einstein statistics, and the structure is frozen at every temperature. Anharmonicity, the long free paths of sound waves, any electrons' heat and a film's interfaces are left out.", "known_error": "It usually reads low, and it failed its check on films. For about 55 bulk oxide glasses at room temperature, it gave a median 0.8 of the measured value, and 0.65 to 1.1 for eight in ten. About a quarter of those were measured as diffusivities, which we multiplied by our own heat capacities. For 19 oxide and nitride films the median was 0.8 too, but that range was 0.5 to 1.6, and it predicted the changes between one laboratory's films no better than assuming none. In–Zn and In–Ga–Zn oxides read 0.45 to 0.75, and no oxide of Hf or Zr could be checked. Other temperatures are nearly unchecked, and the cold values can be much lower still, as Si₃N₄'s was at 100 K.", "numerical_tests": "In tests on three to fourteen oxide cells each, other k-points, a higher cutoff or HSE06 moved the value at 300 K by under 2%. Twice the atoms moved Al₂O₃'s by 2%, and SiO₂'s by −1 ± 8%. VASP's force constants, with our own sum, agreed within 3% in two cells.", "cautions": ["Some of these results are doubtful; see the notes after them."], "at_300_k_w_per_m_k": 0.875, "its_standard_error_over_the_cells": 0.01, "by_cell_at_300_k_w_per_m_k": {"1": 0.91, "2": 0.837, "3": 0.91, "4": 0.865, "5": 0.86, "6": 0.866}, "thermal_diffusivity_at_300_k_mm2_per_s": 0.341, "by_temperature_w_per_m_k": {"100 K": 0.41, "150 K": 0.578, "200 K": 0.708, "250 K": 0.804, "300 K": 0.875, "400 K": 0.964, "500 K": 1.01, "600 K": 1.04}, "notes_on_the_results": {"cautions": ["In cells 2, 4 and 6, some interpolated modes away from Γ are imaginary, and are left out."]}}, "minimum_thermal_conductivity": {"method": "Cahill and Pohl's formula, for comparison, with the speeds of sound from Voigt's averages of VASP's r²SCAN+rVV10 elastic constants. For those a learned potential proposed how the ions follow a strain.", "known_error": "For about 75 oxides and nitrides, the value at 300 K was a median 1.0 times the measured one, and 0.7 to 1.6 for eight in ten. Such cells' Young's moduli average about a fifth under the measured ones, so the speeds are probably a tenth low.", "longitudinal_and_transverse_speeds_km_per_s": [5.03, 2.59], "at_300_k_w_per_m_k": 0.96, "at_high_temperature_w_per_m_k": 1.1}, "thermodynamics": {"method": "Our harmonic sums over the same r²SCAN+rVV10 modes of our DFT code, at constant volume.", "known_error": "They weren't checked against measurements. They leave out anharmonicity, expansion, the glass transition and the configurational entropy.", "heat_capacity_j_per_g_k": {"100 K": 0.131, "150 K": 0.2, "200 K": 0.255, "250 K": 0.297, "300 K": 0.328, "400 K": 0.367, "500 K": 0.39, "600 K": 0.404}, "vibrational_entropy_at_300_k_j_per_k_and_mole_of_atoms": 19.2, "zero_point_energy_mev_per_atom": 70.4}, "vibrations": {"method": "Our sums over the same harmonic r²SCAN+rVV10 modes and Allen–Feldman diffusivities of our DFT code, with the cells pooled. A participation ratio is 1 where all atoms share a mode's energy equally.", "known_error": "They weren't checked against measurements. In four cells of various glasses, VASP's wavenumbers agreed within about 5 cm⁻¹ (root mean square). So small a cell describes the lowest band poorly, and overstates a localised mode's participation ratio.", "columns": ["per cent of the modes", "their mean diffusivity in mm²/s", "per cent of the conductivity at 300 K", "their mean participation ratio at Γ", "per cent of the infrared intensity at Γ, by the Born charges of every cell"], "by_wavenumber_per_cm": {"0 to 50": [1.6, 0.953, 5.9, 0.19, 0.1], "50 to 100": [7.0, 0.497, 13.4, 0.21, 0.6], "100 to 150": [9.3, 0.383, 13.6, 0.26, 1.3], "150 to 200": [8.4, 0.337, 10.6, 0.34, 3.2], "200 to 250": [7.9, 0.281, 7.9, 0.37, 5.3], "250 to 300": [7.7, 0.284, 7.5, 0.38, 10.6], "300 to 350": [7.5, 0.3, 7.3, 0.38, 10.8], "350 to 400": [7.2, 0.315, 6.8, 0.37, 12.1], "400 to 450": [7.0, 0.324, 6.4, 0.37, 13.2], "450 to 500": [6.9, 0.299, 5.4, 0.35, 9.9], "500 to 550": [6.4, 0.272, 4.1, 0.3, 8.0], "550 to 600": [5.2, 0.284, 3.2, 0.29, 7.0], "600 to 650": [4.5, 0.294, 2.6, 0.27, 5.5], "650 to 700": [3.5, 0.312, 1.9, 0.28, 4.1], "700 to 750": [3.1, 0.329, 1.6, 0.26, 3.0], "750 to 800": [3.0, 0.281, 1.2, 0.21, 1.6], "800 to 850": [2.0, 0.179, 0.4, 0.16, 1.3], "850 to 900": [1.4, 0.106, 0.2, 0.07, 1.7], "900 to 950": [0.4, 0.12, 0.1, 0.04, 0.7], "950 to 1000": [0.1, 0.029, 0.0, 0.04, 0.0]}}, "dielectric_response": {"method": "Perturbation theory in r²SCAN+rVV10 by our DFT code, on a shifted 2×2×2 mesh, with the ions' part from the harmonic modes at Γ. One soft mode can dominate that part in a cell, so these are medians over every cell.", "known_error": "These weren't themselves checked against measurements. In 356 oxide cells both constants were a median 2% above those of a method in VASP, whose static constant erred by about 25% against measured oxides. That one was 1.6 to 1.8 times too high for five of nine films with much La or Zr, and only 0.4 to 0.6 of the four highest measured constants, those of Nb₂O₅, SrTa₂O₆, LaLuO₃ and a bismuth borate.", "electronic_dielectric_constant": 4.69, "static_dielectric_constant": 21.4, "mean_born_charges_e": {"Hf": 5.17, "O": -2.51, "Ta": 5.95, "Ti": 4.87, "Zr": 5.29}}, "run_times": ["r²SCAN+rVV10 relaxation, perturbation theory with a field and Allen–Feldman sums in our DFT code, 6 runs (98 to 102 atoms): 601 to 900 s each on 16 vCPUs (AMD EPYC)."]}